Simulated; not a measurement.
{"formula": "Sr2NiBr6", "space_group": "P2_1/c", "property": "orbital make-up of the electronic states", "method": {"name": "r²SCAN+U+rVV10 (U = 2.4 eV on Ni), with Löwdin's projections of the states", "program": "our DFT code", "known_error": "In our tests on eleven compounds of Cr to Ni, VASP's U, which acts on other orbitals than our DFT code's, gave the d states 1 to 9 points more of the valence edge, in one made the lowest empty state another band's, and moved the d states' centre up by up to 0.4 eV and the anion's p down by up to 0.6 in the five where those were compared, while another choice of orbitals often changes a share by 10 to 60% of itself."}, "notes": ["Our DFT code projects the states on free atoms' orbitals, made orthogonal by Löwdin's method, and our own script averages over energy, so counts and shares are approximate.", "A shell's centre is the mean energy of the middle 80% of its filled states, over all its element's atoms, and its marks are the means around their 10% and 90% points. Its count includes its share of the bonds, so a formally empty shell has one too.", "Energies are from the valence-band top, and states are counted down to −12 eV, or −17 for Br 4p. A shell may have gaps between its marks, so its centre is a mean and needn't be a level. Weight in a distant band can pull a mark far out, and the centre too.", "The U lowers the filled states of the shell that it acts on and raises the empty ones, so these figures depend on its size.", "The shares of the highest filled and the lowest empty state are means over any states that are degenerate with them. Those within 0.3 eV can differ, since a flatter band nearby can outweigh that state.", "The rest of the states lies in shells that aren't named, such as most elements' outer s, or in no orbital, as between the atoms. Most metals' empty p shells aren't projected on, so their neighbours' counts and shares take in part of that weight.", "The empty d shell of Sr is projected on for the shares, and not for the counts.", "The d shell of Sr is wide enough to take in part of the neighbours' states, so its weight in the filled states can be too high.", "These states are calculated without spin–orbit coupling, which would split Br 4p.", "The remaining notes are on the crystal's structure and ground state.", "In our tests on five chlorides and bromides, the gap in r²SCAN with a U was up to 1.5 eV too narrow.", "r²SCAN+U+rVV10 can choose the wrong magnetic order, or give one to a crystal that really has none."], "values": {"filled_shells": {"Ni 3d": {"electrons_per_atom": 8.3, "centre_eV": -3.27, "lower_mark_eV": -4.9, "upper_mark_eV": -1.4}, "Br 4p": {"electrons_per_atom": 5.7, "centre_eV": -1.58, "lower_mark_eV": -3.3, "upper_mark_eV": -0.4}}, "shares_within_0.3_eV_of_the_valence_band_top_percent": {"Br 4p": 91, "Ni 3d": 6, "Sr 4d": 2, "the rest": 1}, "shares_within_0.3_eV_of_the_conduction_band_bottom_percent": {"Ni 3d": 79, "Br 4p": 18, "Sr 4d": 1, "the rest": 2}, "shares_of_the_highest_filled_state_percent": {"Br 4p": 89, "Ni 3d": 10, "Sr 4d": 1, "the rest": 1}, "shares_of_the_lowest_empty_state_percent": {"Ni 3d": 81, "Br 4p": 14, "Sr 4d": 3, "the rest": 3}}, "structure": {"cell": {"a": 6.784, "b": 7.745, "c": 11.775, "beta": 124.3}, "sites": [["Sr", "4e", 0.2848, 0.1075, 0.7459], ["Ni", "2a", 0, 0, 0], ["Br", "4e", 0.1411, 0.0211, 0.2492], ["Br", "4e", 0.2156, 0.7007, 0.0519], ["Br", "4e", 0.3695, 0.169, 0.0525]], "relaxed_in": "r²SCAN+U+rVV10 (U = 2.4 eV on Ni)", "starting_structure": "a calculated one from the Alexandria database"}, "ground_state": {"method": "r²SCAN+U+rVV10", "program": "our DFT code", "energy_above_hull_meV_per_atom": 5, "magnetic_order": "antiferromagnetic"}, "run_times": {"this_property": ["Our DFT code, r²SCAN+U+rVV10 single point with density of states, 2 runs (18 atoms, 48 k-points, 336-point k-mesh for the density of states, spin-polarised): 3.1 to 4.1 min each on 16 vCPUs (Intel Xeon).", "Of these, the runs added for the analysis of the shells (methods run: r²SCAN+U+rVV10) used 65 vCPU-minutes.", "Of these, the runs added for the analysis of the band edges (methods run: r²SCAN+U+rVV10) used 50 vCPU-minutes.", "A calculation may also rest on runs that weren't added for it."]}}